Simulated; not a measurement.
{"formula": "HgI", "space_group": "I4/mmm", "property": "relaxed structure and formation energy", "method": {"name": "r²SCAN+rVV10", "program": "our DFT code", "known_error": "On crystals of molecules or chains in our tests, it missed measured formation enthalpies by 0.07 eV per atom and volumes by 3% on average. Its competing phases and elements may have used any of our builds. Put on one zero, their energies agreed within 0.13 meV per atom in nine of ten, but about one magnetic run in fifty ended in another state."}, "notes": ["A learned potential took the relaxation's first steps, and DFT finished it. No distortion of lower symmetry was looked for, except any that an order of spins or orbitals brings, so the crystal may be unstable against one.", "The values with spin–orbit coupling rest on a further run, with no atom moved. All the others leave it out. In our tests on six compounds, our DFT code and VASP differed by 0.01 eV per atom on average in the coupling's effect on the formation energy.", "The hull is built from a list of measured and predicted phases of these elements, in the same method. Most of those were relaxed by a learned potential and then loosely by DFT, which in a few left the potential's cell as it was.", "The cohesive energy is relative to free atoms, and not to free molecules.", "Our list of phases has no other structure of this formula, so none was compared."], "caution": "Some of these results are doubtful; see the notes after them.", "values": {"formation_energy_eV_per_atom": -0.295, "energy_above_hull_meV_per_atom": 0, "cohesive_energy_eV_per_atom": 1.39, "band_gap_eV": 1.7, "gap_is_direct": false, "least_direct_gap_eV": 2.18, "density_g_per_cm3": 7.74, "volume_Å3_per_atom": 35.14, "magnetic_order": "none", "formation_energy_with_spin_orbit_eV_per_atom": -0.284, "band_gap_with_spin_orbit_eV": 1.64, "least_direct_gap_with_spin_orbit_eV": 2.05, "dimensions_of_bonding": 0, "is_polar": false, "nearest_neighbours_Å": {"Hg–Hg": 2.61, "Hg–I": 2.77}, "neighbours": {"Hg": "1 Hg at 2.61 Å and 5 I (1 at 2.77 and 4 at 3.49 Å)", "I": "5 Hg (1 at 2.77 and 4 at 3.49 Å)"}, "lowest_mixture_of_other_formulas": [{"formula": "HgI2", "space_group": "Cmc2_1", "share_of_atoms": 0.562, "formation_energy_eV_per_atom": -0.332, "structure_is_from": "the Materials Project"}, {"formula": "Hg5I2", "space_group": "C2/m", "share_of_atoms": 0.438, "formation_energy_eV_per_atom": -0.152, "structure_is_from": "Alexandria"}], "energy_above_that_mixture_meV_per_atom": -42}, "measured": ["Measured at 150 K: a = 4.897 Å and c = 11.649 Å (Kars et al., Acta Crystallographica E, 2012; COD 2233659). The relaxed volume is 0.6% larger. In the measured cell, the relaxed fractional coordinates put every atom within 0.02 Å of its measured place.", "The measured band gap is 2.37 eV, at 300 K, by optical absorption, on a single crystal, taken here to be of the form with space group I4/mmm (quoted by Strehlow and Cook).", "A measured gap includes the effects of vibrations and of spin–orbit coupling, which usually narrow it, and an optical one is lower again by the exciton's binding. Where the gap is indirect, a value that isn't said to be direct or indirect may be the lowest direct gap.", "Measured: density 7.7 g/cm³ (tetragonal).", "Measured: density 7.7 g/cm³ (tetragonal, X-ray density).", "Measured: density 7.7 g/cm³ (tetragonal, 298 K).", "Measured: formation enthalpy -119.1 kJ/mol for Hg2I2, or -0.3086 eV/atom (D3_1 type, 298.15 K).", "Measured: formation enthalpy -121 kJ/mol for Hg2I2 (298 K).", "Measured: formation enthalpy -121.3 kJ/mol for Hg2I2 (tetragonal).", "Measured: volume 34.92 Å³/atom (150 K, diffraction)."], "structure": {"cell": {"a": 4.89, "c": 11.753}, "sites": [["Hg", "4e", 0, 0, 0.1111], ["I", "4e", 0, 0, 0.3467]], "relaxed_in": "r²SCAN+rVV10", "before_relaxation": {"source": "a measured one from the Crystallography Open Database", "space_group": "I4/mmm", "cell": {"a": 4.897, "c": 11.649}, "sites": [["Hg", "4e", 0, 0, 0.1112], ["I", "4e", 0, 0, 0.3452]]}}, "notes_on_the_results": {"notes": ["Through its 5 I, Hg shares edges with 8 Hg, and corners with 4 Hg (Hg–I–Hg 164°).", "The strongest bonds, judged by their lengths, form separate Hg₂I₂ groups, and the shortest contact between those is Hg–I at 3.49 Å.", "The formation energy is relative to solid Hg and solid I₂.", "No moments survive from a start with parallel spins.", "The band gap is indirect, from a point near k = (0.4, 0, 0) to a point near k = (0, 0, 0.62). The least direct gap lies at a point near k = (0, 0, 0.65). Here k is in the reciprocal axes of the conventional cell.", "In our tests on crystals of molecules, so narrow a gap in r²SCAN+rVV10 was typically 25 to 40% narrower than HSE06's, which may itself be too narrow."]}, "run_times": {"relaxation_and_ground_state": ["Our DFT code, r²SCAN+rVV10 single point, 2 runs (4 atoms, 75 k-points): 7 s and 9 s (spin-polarised) on 4 vCPUs (AMD EPYC).", "Our DFT code, r²SCAN+rVV10 relaxation, 2 runs (4 atoms): 13 s (75 k-points, 7 steps) and 18 s (256 k-points, 5 steps) on 4 vCPUs (AMD EPYC).", "Our DFT code, r²SCAN+rVV10 single point with band energies, 5 runs (4 atoms, 75 k-points): from 5 s (bands at 24 k-points) to 10 s (bands at 56 k-points) on 4 vCPUs (AMD EPYC), summing to 33 s.", "Our DFT code, r²SCAN+rVV10+SOC single point with band energies (4 atoms, 75 k-points, bands at 12 k-points): 13 s on 4 vCPUs (AMD EPYC).", "Together these used 6.2 vCPU-minutes."]}}